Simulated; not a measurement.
{"formula": "ScZnSb2", "space_group": "Cm", "property": "Mössbauer parameters", "of": {"nucleus": "121Sb"}, "method": {"name": "r²SCAN", "program": "dft", "known_error": "In our tests its isomer shifts missed 16 measured ones by 0.5 mm/s on average, and its quadrupole couplings missed 83 measured ones of various elements, three of them Sb's, by 10% in the median."}, "notes": ["The parameters are for atoms at rest. Velocities are for the γ ray of 37.13 keV. The coupling is eQVzz, for the ground level's tabulated quadrupole moment Q of −543 mb (Stone, IAEA, INDC(NDS)-0833, 2021). A site's number counts its element's sites in the structure's order.", "The isomer shift is against InSb, from the density at the nucleus by a straight line that is fitted to the measured shifts of 16 sites. In our tests that line put InSb itself at +0.47 mm/s, and not at zero. How well it ranks similar crystals hasn't been tested.", "Spin–orbit coupling is left out, which can move the gradients at and beside Sb. In our tests it moved some heavy elements' by next to nothing, and Bi's in Bi₂Se₃ by over half.", "Where the asymmetry is near 1, the signs and Vzz's axis say little."], "structure": {"cell": {"a": 10.881, "b": 3.919, "c": 4.291, "beta": 99.31}, "sites": [["Sc", "2a", 0, 0, 0], ["Zn", "2a", 0.202, 0, 0.5801], ["Sb", "2a", 0.4457, 0, 0.4761], ["Sb", "2a", 0.7196, 0, 0.0548]], "relaxed_in": "r²SCAN", "starting_structure": "a calculated one from the Alexandria database"}, "values": {"sites": {"Sb1": {"isomer_shift_mm_per_s": -0.53, "quadrupole_coupling_mm_per_s": -13.98, "Vzz_1e21_V_per_m2": 31.9, "asymmetry": 0.53, "Vzz_axis": "at 30° to its shortest bond (to Zn)"}, "Sb2": {"isomer_shift_mm_per_s": -0.92, "quadrupole_coupling_mm_per_s": 9.51, "Vzz_1e21_V_per_m2": -21.7, "asymmetry": 0.86, "Vzz_axis": "at 74° to its shortest bond (to Zn)"}}, "mean_isomer_shift_mm_per_s": -0.73}, "ground_state": {"method": "r²SCAN", "program": "dft", "energy_above_hull_meV_per_atom": 160, "magnetic_order": "none"}, "notes_on_the_results": {"notes": ["By Löwdin's projections, Sb1's valence shell holds 1.71 s and 3.82 p electrons, of which the p orbital along the axis of Vzz holds 1.11 electrons, and the two across it 1.35 each on average; Sb2's valence shell holds 1.78 s and 3.86 p electrons, of which the p orbital along the axis of Vzz holds 1.39 electrons, and the two across it 1.24 each on average. These counts move charge from anions to cations, so they compare only between sites with like neighbours, and to about 0.03 electron. In our tests such counts followed large changes of a gradient, but not always those of about 10%. In a few test crystals an s electron was worth about −19 mm/s of shift, and a p electron +1."]}, "run_times": {"this_property": ["r²SCAN single point with electric field gradients, 2 runs (4 atoms): 25 s (4,800 k-points) and 71 s (11,880 k-points) on 16 vCPUs (AMD EPYC).", "r²SCAN single point (4 atoms, 2,304 k-points): 29 s on 16 vCPUs (Intel Xeon).", "Together these used 33 vCPU-minutes."]}}